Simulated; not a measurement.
{"formula": "Ag6UF12", "space_group": "R-3", "property": "electric field gradients and quadrupole couplings", "method": {"name": "r²SCAN", "program": "dft", "known_error": "In our tests on 74 crystals, none a known magnet or with a U, 83 quadrupole couplings lay typically 10% from the measured ones, but small ones can be far off, and in four salts with nearly degenerate d orbitals Fe's Mössbauer splittings were mostly 1.6 to 3 times too large."}, "notes": ["The gradients are for atoms at rest. Vzz is the tensor's principal value of largest size. A site's number counts its element's sites in the structure's order.", "Spin–orbit coupling is left out, which can move the gradients at and beside U. In our tests it moved some heavy elements' by next to nothing, and Bi's in Bi₂Se₃ by over half.", "The gradients are those of the magnetic state, whose order, uneven filling of the orbitals or slight distortion can give a site a gradient or an asymmetry that the structure's symmetry forbids. Where it makes a site's atoms differ, the largest is given.", "The remaining notes are on the crystal's structure and ground state.", "A partly filled 5f shell has several states in r²SCAN, and a calculation can end in one that is up to 0.1 eV per atom above the lowest, with another gap and another ranking of the magnetic orders. In our tests against measurement, r²SCAN bound uranium's fluorides and chlorides too strongly, by 0.06 to 0.24 eV per atom, and most at its highest valences.", "The ground state's moments on uranium are the spins alone, without the orbital moments that spin–orbit coupling brings. The real moments on uranium, and their order, may be quite different, or they may vanish.", "Without a U, r²SCAN can turn an insulating oxide or halide with moments into a metal.", "r²SCAN can give a metal moments that are too large, or that the real one lacks, and can choose the wrong order."], "caution": "Some of these results are doubtful; see the notes after them.", "values": {"sites": {"Ag": {"Vzz_1e21_V_per_m2": -4.34, "asymmetry": 0.88, "Vzz_axis": "at 17° to its shortest bond (to F)"}, "U": {"Vzz_1e21_V_per_m2": null}, "F1": {"Vzz_1e21_V_per_m2": 5.69, "asymmetry": 0.36}, "F2": {"Vzz_1e21_V_per_m2": 3.81, "asymmetry": 0.15}}}, "structure": {"cell": {"a": 10.342, "c": 10.022}, "sites": [["Ag", "18f", 0.0255, 0.2386, 0.6338], ["U", "3a", 0, 0, 0], ["F", "18f", 0.0113, 0.2277, 0.3925], ["F", "18f", 0.0485, 0.1832, 0.88]], "relaxed_in": "r²SCAN", "starting_structure": "a calculated one from the Alexandria database"}, "ground_state": {"method": "r²SCAN", "program": "dft", "energy_above_hull_meV_per_atom": 48, "magnetic_order": "ferromagnetic", "kind_of_order_is_decided_in_this_method": false}, "notes_on_the_results": {"notes": ["In 10²¹ V/m², Vzz comes out as −1.69 (asymmetry 0.00) at U. That isn't given as a value, since the f shell may be partly filled, and this calculation can't be relied on for which of its orbitals are filled.", "By Löwdin's projections, Ag's d orbitals hold 9.84 electrons, and dxy + dx²−y² − (dxz + dyz)/2 − dz² is +0.11, with z along the axis of Vzz. These counts move charge from anions to cations, so they compare only between sites with like neighbours, and to about 0.03 electron. A positive imbalance makes Vzz more positive, but uneven p orbitals, which aren't counted, often outweigh it.", "At F1 and F2, a coarser mesh of k-points may change the gradient by up to a quarter, or by 0.04 × 10²¹ V/m² where it is small.", "Where the asymmetry is near 1, Vzz's sign and axis say little.", "The remaining notes are on the crystal's structure and ground state.", "The magnetic order is undecided, since the lowest states are too close to rank with confidence.", "The ground state's Fermi level lies about 0.2 eV below a gap of about 1.1 eV, with 1 hole between them for every 19 atoms. r²SCAN puts the filled 5f levels of uranium too high and the empty ones too low, which can close a gap, and then makes its magnetic order unreliable."]}, "run_times": {"this_property": ["r²SCAN single point with electric field gradients, 2 runs (19 atoms, spin-polarised): 1.8 min (320 k-points) and 2.5 min (686 k-points) on 16 vCPUs (Intel Xeon).", "r²SCAN single point (19 atoms, 8×8×8 k-mesh, spin-polarised): 2.3 min on 16 vCPUs (Intel Xeon).", "Together these used 1.7 vCPU-hours."]}}